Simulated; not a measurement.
{"formula": "C2H8N4O6Zn", "space_group": "P-1", "property": "band gap", "method": {"name": "HSE06, without phonons or spin–orbit coupling, but for the values that name the coupling", "program": "dft", "known_error": "In our tests on crystals of molecules or rare-gas atoms, HSE06's gap was 2 to 4.6 eV narrower than our G₀W₀'s and 3.8 narrower than one measured band gap, though 0.3 above one edge of absorption."}, "notes": ["Coordinates of k are in the reciprocal axes of the conventional cell."], "values": {"band_gap_eV": 5.86, "gap_type": "indirect", "valence_top_at": "zone-boundary point k = (0, 0.5, −0.5)", "conduction_bottom_at": "zone-boundary point k = (0.5, 0, 0)", "least_direct_gap_eV": 5.9, "least_direct_gap_at": "zone-boundary point k = (0, 0.5, −0.5)", "band_gap_with_spin_orbit_eV": 5.86}, "structure": {"cell": {"a": 7.065, "b": 7.38, "c": 8.748, "alpha": 96.11, "beta": 113.56, "gamma": 108.05}, "sites": [["Zn", "2i", 0.2434, 0.3029, 0.2698], ["C", "2i", 0.3399, 0.5443, 0.7582], ["C", "2i", 0.4976, 0.6909, 0.9276], ["O", "2i", 0.0931, 0.8621, 0.8559], ["O", "2i", 0.1851, 0.5479, 0.2002], ["O", "2i", 0.2855, 0.0494, 0.328], ["O", "2i", 0.3031, 0.2328, 0.0494], ["O", "2i", 0.3451, 0.0015, 0.6465], ["O", "2i", 0.4281, 0.7316, 0.0331], ["N", "2i", 0.0674, 0.3213, 0.5416], ["N", "2i", 0.1296, 0.4176, 0.7016], ["N", "2i", 0.2344, 0.3882, 0.5036], ["N", "2i", 0.4071, 0.5276, 0.6371], ["H", "2i", 0.0742, 0.5892, 0.2183], ["H", "2i", 0.1524, 1.0027, 0.9179], ["H", "2i", 0.1969, 0.8068, 0.9248], ["H", "2i", 0.2307, 0.61, 0.1217], ["H", "2i", 0.2021, 0.8918, 0.6112], ["H", "2i", 0.2994, 0.0448, 0.4437], ["H", "2i", 0.3862, 0.0902, 0.7559], ["H", "2i", 0.4228, 0.038, 0.3317]], "relaxed_in": "r²SCAN+rVV10", "starting_structure": "a measured one from the Crystallography Open Database"}, "ground_state": {"method": "r²SCAN+rVV10", "program": "dft", "energy_above_hull_meV_per_atom": 139, "band_gap_eV": 4.37, "magnetic_order": "none"}, "notes_on_the_results": {"notes": ["Spin–orbit coupling doesn't change the gap in r²SCAN on this structure, and so is taken not to change HSE06's.", "The remaining notes are on the crystal's structure and ground state.", "Its volume ends 6% smaller than in the measured structure from which it began. The calculation leaves out thermal and zero-point expansion."]}, "run_times": {"this_property": ["HSE06 single point with band energies (42 atoms, 18 k-points, bands at 9 k-points): 31 s on 16 vCPUs (AMD EPYC).", "r²SCAN single point, 2 runs (42 atoms): 7 s (36 k-points) and 17 s (100 k-points) on 16 vCPUs.", "r²SCAN single point with band energies, 2 runs (42 atoms, 36 k-points): 12 s (bands at 55 k-points) and 26 s (bands at 145 k-points) on 16 vCPUs (AMD EPYC).", "r²SCAN+SOC single point with band energies (42 atoms, 36 k-points, with a search for the band edges over many further k-points): 51 s on 16 vCPUs (AMD EPYC).", "Together these used 38 vCPU-minutes.", "Of these, the runs added for a study of the band edges with spin–orbit coupling (methods run: r²SCAN, r²SCAN+SOC) used 30 vCPU-minutes.", "A calculation may also rest on runs that weren't added for it."]}}